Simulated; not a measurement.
{"formula": "RuTe2", "space_group": "Pa-3", "property": "electronic permittivity and Born charges", "method": {"name": "HSE06 perturbation theory, with the ions held, on the structure from r²SCAN", "program": "dft", "known_error": "In our tests of HSE06 on 19 crystals without moments, the electronic permittivity was typically 2% from the measured one, and at worst 35% too low."}, "notes": ["The indices and the reflectance, at normal incidence, hold well below the gap and above the vibrations, and the polarisability is by Clausius and Mossotti's relation.", "Tensors have x along a and y in the plane of a and b, and a Born tensor is that of the atom at its site's listed position, with a row for each direction of the field.", "The structure's stability wasn't tested in HSE06.", "The values leave out spin–orbit coupling.", "The remaining notes are on the crystal's structure and ground state.", "A real form can lie above another if it is made at high pressure or temperature. DFT can also misrank two forms, as r²SCAN puts rutile above anatase, and hcp Co above bcc."], "caution": "Some of these results are doubtful; see the notes after them.", "values": {"electronic_permittivity": 14.8, "refractive_index": 3.85, "principal_refractive_indices": [3.85, 3.85, 3.85], "birefringence": 0.0, "reflectance_below_the_gap": 0.345, "electronic_polarisability_Å3_per_formula_unit": 13.1, "electronic_permittivity_tensor": [[14.8, 0, 0], [0, 14.8, 0], [0, 0, 14.8]], "born_charges_e": [{"site": "Ru", "mean": -4.61, "tensor": [[-4.61, -1.05, -0.07], [-0.07, -4.61, -1.05], [-1.05, -0.07, -4.61]]}, {"site": "Te", "mean": 2.31, "tensor": [[2.31, 0.29, 0.11], [0.11, 2.31, 0.29], [0.29, 0.11, 2.31]]}]}, "structure": {"cell": {"a": 6.442}, "sites": [["Ru", "4a", 0, 0, 0], ["Te", "8c", 0.3734, 0.3734, 0.3734]], "relaxed_in": "r²SCAN", "starting_structure": "a measured one from the Crystallography Open Database"}, "ground_state": {"method": "r²SCAN", "program": "dft", "energy_above_hull_meV_per_atom": 11, "magnetic_order": "none"}, "notes_on_the_results": {"notes": ["Where the gap without exact exchange is narrow or closed, as it is here, HSE06's electronic permittivity can be far off.", "The remaining notes are on the crystal's structure and ground state.", "The crystal lies 11 meV per atom above another structure of this formula, a measured one (COD 1528256) in space group Pnnm.", "In r²SCAN, a gap as narrow as this crystal's is often half the real one, or less."]}, "run_times": {"this_property": ["HSE06 single point (12 atoms, 32 k-points): 21 s on 16 vCPUs (AMD EPYC).", "HSE06 DFPT permittivity and Born charges with their ground state (12 atoms, 32 k-points, 144-point k-mesh for the field's response in a reduced basis, 2×2×2 k-mesh for the exact exchange in that response): 20 min on 32 vCPUs (AMD EPYC).", "Together these used 11 vCPU-hours."]}}